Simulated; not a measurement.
{"step": "CH3N(C)CHCHN(CH2)CH2* → CH2N(CH2)CHCH* + CH3NC*", "face": "δ-Ni₂Si(100)", "about": "Part of a network of reactions for the thermal atomic layer deposition of Ni2Si on itself. The slab was cut from the crystal at rev-vdW-DF2's lattice (a = 5.016, b = 3.715, c = 7.040 Å), and is 6.9 Å thick, with its lowest 44% of atoms held and Ni outermost. In rev-vdW-DF2 it had the lowest surface energy, by only 1 to 3%, of 57 endings of 9 low-index faces that aren't polar, each in its smallest cell, at chemical potentials midway between those of the film's equilibria with its two neighbouring solids. In rev-vdW-DF2's tests of this slab with Cl, CO and an adatom, a finer k-mesh than the energies' moved an energy of adsorption by up to 0.007 eV (0.5%), a wider cell (where the site was the same) by 0.009 eV (0.7%), and more held layers by 0.07 eV (5.0%), where the percentages are of those energies' mean size. The film is taken to be this form of the crystal, though it may grow in another, or be amorphous.", "method": "Plane-wave PAW DFT in our DFT code. rev-vdW-DF2 made the structures and vibrations, from starts that learned potentials proposed, and r²SCAN+rVV10, optB88-vdW and RPBE are single points on those structures. optB88-vdW is close kin to rev-vdW-DF2, so their agreement shows little, and RPBE has no dispersion, so it binds large fragments too weakly. A star marks what is adsorbed. Each fragment is alone in its cell on a clean face, where a film that grows is crowded and rough. Energies are electronic, with no zero-point energy unless they say so. The slab is Ni48Si24, with its lowest 32 atoms held, in a cell of 1.05 nm² by 25 Å, with a dipole correction. Its k-mesh is 2×2 shifted for structures and 3×3 for energies, which are extrapolated from a Gaussian smearing of 0.2 eV. Each energy had a search for lower electronic states. rev-vdW-DF2's also tested for a magnet, and the other methods have spin only where it found one. Wavenumbers are with the slab held still, so by the reduced mass the stretch of a bond to one of its atoms is too low, by up to about half where that atom is much the lighter. Reactants and products are each at their lowest found, and apart, from runs that aren't among those timed here. Atoms count as bonded within 1.22 times the sum of their covalent radii plus 0.1 Å, and hollows of different stacking aren't told apart.", "search": "The learned potential PET-MAD began 18 scans and 40 guesses with the bonds half made, and refined the lowest, which it also tried at 24 other places. Another learned potential climbed from 32 copies of the lowest tops. DFT tried 4 of the lowest paths, and a lower one may exist. Moves between sites and conformers are taken to be faster than the step. One calculator jumped between all these structures, which is the likely cause of any warning on its trajectory's energy.", "known_errors": ["Against 15 barriers of small molecules on Ru, Rh, Ir and NiAl, derived from measurements (three are those of functionals that match molecular beams, one of them RPBE), the mean absolute error was 0.41 eV (46% of the mean size) in rev-vdW-DF2, 0.50 (55%) in r²SCAN+rVV10, 0.35 (39%) in optB88-vdW and 0.16 (18%) in RPBE. On average rev-vdW-DF2 put the 7 from the gas 0.56 eV (77%) too low, the 5 splittings on the surface 0.29 eV (31%) too low and the 3 recombinations 0.28 eV (22%) too high. In rev-vdW-DF2, 29 differences between them of over 0.2 eV (0.87 on average) were 58% off, and 86% had the right sign. So rev-vdW-DF2 missed our pass mark (0.2 eV and 25%, with differences under 50% off and 85% right in sign). RPBE met it. Trends between faces are barely tested. No measured case had a halogen, a precursor or a large ligand, or was on Mo or a silicide.", "A random 162 steps were searched again on PET-MAD alone, about three times as hard and from another seed. In rev-vdW-DF2 its top was over 0.1 eV lower (about 14% of a typical barrier) in 24, and that much higher in 11. Only 10 of the lower ones were converged saddles that lead to the products, and those were at most 0.5 eV lower.", "As a test of the program alone, VASP made r²SCAN+rVV10 single points on the same structures for 1099 steps of smaller fragments without spin. Its barriers differed from our DFT code's by a mean 0.004 eV (0.6% of their mean size), and by at most 0.03."], "outcome": "The top is a saddle that was converged on DFT's forces, with a negative curvature along its mode. DFT relaxations from its two sides gave the structures before and after it. Those could stop at 0.05 eV/Å, so either may be a shelf and no true minimum.", "top_above_the_reactants_eV": {"rev-vdW-DF2": 1.28, "r²SCAN+rVV10": 1.44, "optB88-vdW": 1.2, "RPBE": 1.24, "range": "0.24 eV, 19% of their mean size (0.24 eV without RPBE)"}, "reaction_energy_eV": {"rev-vdW-DF2": -0.33, "r²SCAN+rVV10": -0.42, "optB88-vdW": -0.42, "RPBE": -0.41, "range": "0.09 eV, 23% of their mean size (0.09 eV without RPBE)", "signs": "agree"}, "rates": {"about": "By transition-state theory, at kT/h over the highest in free energy of the top and the two sides, with no tunnelling, diffusion or count of equivalent paths. Where two fragments meet, a constant is per site, and is to be multiplied by both coverages. The adsorbate's atoms vibrate harmonically on a rigid slab, with imaginary modes and those under 50 cm⁻¹ raised to that, which understates the entropy of what is loosely bound.", "°C": [200, 300, 400], "forward": {"rev-vdW-DF2_zero_point_change_to_the_top_eV": -0.08, "rev-vdW-DF2_prefactor_over_the_top_at_300_°C_per_s": "1.1e+13", "log10_rate_constant_per_s": {"rev-vdW-DF2": [0.2, 2.5, 4.2], "r²SCAN+rVV10": [-1.5, 1.1, 2.9], "optB88-vdW": [1.1, 3.2, 4.7], "RPBE": [0.7, 2.9, 4.5], "range": [2.6, 2.1, 1.8], "range_without_RPBE": [2.6, 2.1, 1.8]}}, "backward": {"rev-vdW-DF2_zero_point_change_to_the_top_eV": -0.05, "rev-vdW-DF2_prefactor_over_the_top_at_300_°C_per_s": "3.2e+12", "log10_rate_constant_per_s": {"rev-vdW-DF2": [-4.2, -1.2, 0.8], "r²SCAN+rVV10": [-6.8, -3.4, -1.0], "optB88-vdW": [-4.3, -1.3, 0.8], "RPBE": [-4.5, -1.5, 0.6], "range": [2.6, 2.2, 1.8], "range_without_RPBE": [2.6, 2.2, 1.8]}}}, "in_rev-vdW-DF2": {"apart": {"CH3N(C)CHCHN(CH2)CH2*": "C to 2 Ni and 1 Si; C to 1 Ni (×3)", "CH2N(CH2)CHCH*": "C to 1 Ni and 1 Si; C to 1 Ni (×2); C to 1 Si", "CH3NC*": "C to 1 Ni; N to 1 Ni"}, "along_the_path": {"before": {"eV_against_the_top_on_the_structures_mesh": -0.98, "parting_N2–C7_Å": 1.45, "bonded": "C to 2 Ni and 1 Si; C to 1 Ni (×4)"}, "top": {"eV_against_the_top_on_the_structures_mesh": 0.0, "parting_N2–C7_Å": 2.01, "bonded": "C to 2 Ni and 1 Si; C to 1 Ni (×3)"}, "after": {"eV_against_the_top_on_the_structures_mesh": -0.92, "parting_N2–C7_Å": 3.94, "bonded": "C to 2 Ni; C to 1 Ni (×3)"}}, "at_the_top": {"bonds_to_the_slab_Å": {"C1–Ni(s)": [1.89, 1.92], "C1–Si(s)": [2.34], "C7–Ni(s)": [1.93], "C12–Ni(s)": [1.95], "C15–Ni(s)": [2.04]}, "own_bonds_Å": {"C1–N2": 1.26, "N2–C3": 1.45, "C7–C9": 1.42, "C9–N11": 1.36, "N11–C12": 1.43, "N11–C15": 1.43}, "bader_charge_e": -0.71, "bader_charges_e": {"C1": 0.24, "N2": -1.11, "C3": 0.35, "C7": -0.1, "C9": 0.4, "N11": -1.13, "C12": 0.19, "C15": 0.18}, "work_function_eV": {"clean": 4.95, "with_it": 3.94}, "d_band_centre_of_the_bonded_atoms_when_clean_eV": -1.45, "largest_move_of_a_slab_atom_Å": 0.39, "wavenumbers_cm-1": "393i 76 97 131 152 178 190 211 231 292 332 355 377 412 450 489 518 526 590 620 681 736 836 891 931 960 987 1041 1064 1103 1107 1128 1170 1226 1349 1359 1382 1408 1430 1435 1440 1555 2920 2953 2983 2988 2999 3009 3030 3049 3064", "structure_Å": "C1 0.00 0.00 1.11; N2 -0.50 0.74 2.00; C3 -0.85 0.33 3.35; H4 -1.40 1.15 3.85; H5 0.06 0.12 3.93; H6 -1.47 -0.58 3.34; C7 -1.20 2.56 1.51; H8 -0.29 3.03 1.90; C9 -2.37 3.06 2.13; H10 -2.31 4.03 2.64; N11 -3.64 2.56 2.06; C12 -3.84 1.18 1.76; H13 -3.19 0.54 2.37; H14 -4.90 0.92 1.90; C15 -4.78 3.42 1.98; H16 -5.62 3.02 2.56; H17 -4.51 4.44 2.30; Si(s) -0.88 0.64 -0.96; Ni(s) 1.27 0.26 -0.31; Ni(s) -0.32 -1.57 0.11; Ni(s) -1.39 2.79 -0.39; Ni(s) -3.17 0.89 -0.04; Ni(s) -5.61 3.49 0.12"}}, "run_times": ["a search for a fragment's poses with the learned potential PET-MAD (89 atoms): 647 s on 16 vCPUs (AMD EPYC).", "a search for a step's saddles with the learned potential PET-MAD (89 atoms): 1,438 s on 16 vCPUs (Intel Xeon).", "rev-vdW-DF2 search for a saddle and its ends in our DFT code, with the learned potential PET-MAD choosing the steps, 2 runs (89 atoms): 940 to 1,014 s each on 16 vCPUs (Intel Xeon).", "rev-vdW-DF2 relaxation of a slab in our DFT code (72 atoms): 23 s on 16 vCPUs (AMD EPYC).", "rev-vdW-DF2 single point on a slab in our DFT code, with a search for lower electronic states, 3 runs (72 to 89 atoms): 17 to 262 s each on 16 vCPUs (AMD EPYC).", "r²SCAN+rVV10 single point on a slab in our DFT code, with a search for lower electronic states, 2 runs (72 to 89 atoms): 100 to 331 s each on 16 vCPUs (AMD EPYC, Intel Xeon).", "optB88-vdW single point on a slab in our DFT code, with a search for lower electronic states, 2 runs (72 to 89 atoms): 37 to 69 s each on 16 vCPUs (AMD EPYC).", "RPBE single point on a slab in our DFT code, with a search for lower electronic states, 2 runs (72 to 89 atoms): 30 to 45 s each on 16 vCPUs (AMD EPYC).", "searches for saddles and their ends with a learned potential, and not DFT (89 atoms): 8 s on one shared H100.", "rev-vdW-DF2 force constants of an adsorbate by finite differences in our DFT code, 3 runs (89 atoms): 486 to 562 s each on 16 vCPUs (AMD EPYC, Intel Xeon)."]}